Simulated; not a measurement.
{"formula": "MnCl3", "space_group": "P-1", "property": "band gap", "method": {"name": "HSE06, without phonons or spin–orbit coupling", "program": "dft", "known_error": "In our tests on 44 magnetic insulators of 3d metals, HSE06 missed the measured gap, mostly an edge of absorption, by 0.7 eV on average, and was usually too wide."}, "notes": ["Coordinates of k are in the reciprocal axes of the conventional cell.", "The remaining notes are on the crystal's structure and ground state.", "r²SCAN+U+rVV10 can choose the wrong magnetic order, or give one to a crystal that really has none."], "structure": {"cell": {"a": 5.972, "b": 5.977, "c": 6.622, "alpha": 63.67, "beta": 90.56, "gamma": 64.46}, "sites": [["Mn", "2i", 0.1699, 0.1713, 0.499], ["Cl", "2i", 0.0579, 0.0212, 0.2622], ["Cl", "2i", 0.2417, 0.3264, 0.7363], ["Cl", "2i", 0.4072, 0.3204, 0.2628]], "relaxed_in": "r²SCAN+U+rVV10 (U = 1.7 eV on Mn)", "starting_structure": "a calculated one from the Open Quantum Materials Database"}, "values": {"band_gap_eV": 2.2, "gap_type": "direct", "valence_top_at": "zone-boundary point k = (0.5, 0, −0.5)", "conduction_bottom_at": "zone-boundary point k = (0.5, 0, −0.5)", "least_direct_gap_eV": 2.2, "sizes_of_the_largest_moments_within_atomic_spheres_μB": {"Mn": 3.7}}, "ground_state": {"method": "r²SCAN+U+rVV10", "program": "dft", "energy_above_hull_meV_per_atom": 0, "band_gap_eV": 1.11, "magnetic_order": "antiferromagnetic"}, "notes_on_the_results": {"notes": ["The valence bands are as high at a point near k = (0.14, 0.38, 0.27), to within 0.01 eV."]}, "run_times": {"this_property": ["HSE06 single point with band energies (8 atoms, 48 k-points, bands at 7 k-points, spin-polarised): 43 s on 16 vCPUs (Intel Xeon)."]}}